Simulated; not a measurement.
{"formula": "C14H14N12O6Zn", "space_group": "P-1", "property": "refractive index and optical absorption", "method": {"name": "r²SCAN+rVV10 by independent particles, moved to HSE06's gap, without excitons, local fields, phonons or spin–orbit coupling", "program": "dft", "known_error": "In our tests on 54 crystals with direct gaps over 1.2 eV, it missed the refractive index measured below the gap by 3% on average, while Abbe numbers were about a quarter too high, and absorption near the edge was often only half the measured."}, "notes": ["Local fields would lower the index and the absorption most for light polarised perpendicular to its chains.", "Coordinates of k are in the reciprocal axes of the conventional cell.", "The remaining notes are on the crystal's structure and ground state.", "The gap in r²SCAN+rVV10 is typically 20 to 30% too narrow, by our tests."], "values": {"refractive_index_at_long_wavelengths": 1.76, "electronic_permittivity": 3.08, "refractive_index_at_589_nm": 1.8, "refractive_index_at_589_nm_by_polarisation": {"at 48° from b": 1.54, "at 43° from b": 1.8, "at 39° from a": 2.02}, "birefringence_at_long_wavelengths": 0.425, "birefringence_at_589_nm": 0.479, "abbe_number": 25, "onset_of_direct_absorption_at_1_per_μm_eV": 4.18, "onset_above_band_gap_eV": 0.04, "onset_of_direct_absorption_at_10_per_μm_eV": 4.5, "direct_absorption_at_589_nm_per_μm": 0, "efficiency_of_an_ideal_solar_cell_0.5_μm_thick_by_direct_absorption_percent": 0.0}, "structure": {"cell": {"a": 7.336, "b": 7.934, "c": 8.598, "alpha": 90.79, "beta": 95.72, "gamma": 115.65}, "sites": [["Zn", "1a", 0, 0, 0], ["C", "2i", 0.1553, 0.2563, 0.4936], ["C", "2i", 0.1636, 0.8841, 0.7275], ["C", "2i", 0.1699, 0.7959, 0.5887], ["C", "2i", 0.1616, 0.164, 0.3561], ["C", "2i", 0.1993, 0.5989, 0.1982], ["C", "2i", 0.2153, 0.7873, 0.1438], ["C", "2i", 0.3308, 0.3354, 0.6133], ["O", "2i", 0.0553, 0.7741, 0.0635], ["O", "2i", 0.3107, 0.1684, 0.0032], ["O", "2i", 0.3739, 0.9328, 0.1838], ["N", "2i", 0.0106, 0.723, 0.4793], ["N", "2i", 0.0029, 0.0973, 0.245], ["N", "2i", 0.3517, 0.4566, 0.7333], ["N", "2i", 0.3931, 0.6037, 0.2583], ["N", "2i", 0.4735, 0.5074, 0.1868], ["N", "2i", 0.491, 0.2967, 0.6158], ["H", "2i", 0.0993, 0.5625, 0.2908], ["H", "2i", 0.1335, 0.4911, 0.1021], ["H", "2i", 0.2944, 0.9428, 0.8153], ["H", "2i", 0.2948, 0.1446, 0.3349], ["H", "2i", 0.3067, 0.7837, 0.5658], ["H", "2i", 0.359, 0.2957, 1.0497], ["H", "2i", 0.3649, 0.1005, 0.0764]], "relaxed_in": "r²SCAN+rVV10", "starting_structure": "a measured one from the Crystallography Open Database"}, "ground_state": {"method": "r²SCAN+rVV10", "program": "dft", "energy_above_hull_meV_per_atom": 254, "magnetic_order": "none"}, "notes_on_the_results": {"notes": ["Every transition is moved up by 1.16 eV, which makes the least direct gap 4.16 eV, as in HSE06. The band gap in HSE06 is 4.14 eV, and without phonons nothing is absorbed between the two.", "The transition across r²SCAN+rVV10's least direct gap, at the zone-boundary point k = (0.5, 0, −0.5), is weak: its Kane energy 2|p|²/m is 0.03 eV, as a mean over polarisations. The first transition at that point whose mean Kane energy is 1 eV or more lies 0.91 eV higher.", "Some polarisation reaches 1 per μm at 4.16 eV, and at 4.66 eV all of them do, a spread of 0.50 eV. The first polarisation lies at 50° from b and the last at 40° from c, 74° apart.", "Up to 11 eV, the mean ε₂, smoothed, has 5 peaks, of which the lowest in energy and the most prominent are 2.0 at 4.7 eV, 2.6 at 5.4 eV, 3.1 at 7.4 eV and 2.8 at 8.0 eV.", "The onsets share the error of HSE06's gap. In our tests on crystals other than halides to which it gave 4 to 6 eV, HSE06 missed 14 measured band gaps by 0.4 eV on average, nearly always too narrow, and 28 edges of absorption by as much, either way.", "The remaining notes are on the crystal's structure and ground state.", "Its volume ends 7% smaller than in the measured structure from which it began. The calculation leaves out thermal and zero-point expansion."]}, "run_times": {"this_property": ["HSE06 single point with band energies (47 atoms, 3×3×3 k-mesh, bands at 8 k-points): 31 s on 32 vCPUs (AMD EPYC).", "r²SCAN+rVV10 single point with independent-particle optics, 2 runs (47 atoms, 48 k-points): 34 s (1 k-point for the optics, 66 empty bands) and 6.9 min (111 empty bands) on 16 vCPUs (AMD EPYC).", "Together these used 2.3 vCPU-hours."]}}